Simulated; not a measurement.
{"formula": "Ba2AgAuZn", "space_group": "P2_1/m", "property": "Bader charges", "method": {"name": "r²SCAN, with Bader's analysis of the density", "program": "our DFT code", "known_error": "In our tests on over 100 crystals, our DFT code's and VASP's mean charges of an element differed by 0.01 e in the median, and by about 0.3 e at most, in perchlorates, where our DFT code's match a calculation with all the electrons."}, "notes": ["Sites are numbered by element in the order of the structure's list, and are given only where an element's atoms differ by 0.05 e or more.", "A Bader charge is not an oxidation state: in a salt it's usually smaller, and in an alloy it also counts how the atoms share the space.", "Our own script averages the atoms' charges, and gives any maximum of the density on a bond between two like atoms of a non-metal or metalloid to those atoms.", "Electrons between the atoms, as in an electride, count as an atom's unless the density has a maximum there.", "The values leave out spin–orbit coupling."], "values": {"mean_charges_e": {"Ba": 1.15, "Ag": -1.06, "Au": -1.06, "Zn": -0.17}, "charges_of_unlike_sites_e": {"Ba1": 1.18, "Ba2": 1.12}, "mean_basin_volumes_Å3": {"Ba": 33.3, "Ag": 38.1, "Au": 32.8, "Zn": 21.6}}, "structure": {"cell": {"a": 8.258, "b": 4.792, "c": 8.716, "beta": 112.7}, "sites": [["Ba", "2e", 0.0741, 0.25, 0.2141], ["Ba", "2e", 0.6274, 0.25, 0.3228], ["Ag", "2e", 0.6498, 0.25, 0.9228], ["Au", "2e", 0.0724, 0.25, 0.6068], ["Zn", "2e", 0.2962, 0.25, 0.9292]], "relaxed_in": "r²SCAN", "starting_structure": "a calculated one from the Alexandria database"}, "ground_state": {"method": "r²SCAN", "program": "our DFT code", "energy_above_hull_meV_per_atom": 42, "magnetic_order": "none"}, "run_times": {"this_property": ["Our DFT code, r²SCAN single point with Bader charges (10 atoms, 288 k-points): 20 s on 16 vCPUs (AMD EPYC)."]}}